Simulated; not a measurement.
{"formula": "CoNi4Rh4", "space_group": "I4/mmm", "property": "magnetic ground state among collinear orders", "method": {"name": "r²SCAN", "program": "dft", "known_error": "On metals of V to Ni other than oxides and halides in our tests, it told rightly whether a magnet has a net moment or is an antiferromagnet in 82 of 96, made strong magnets' net moments 14% too large on average, and gave moments to 13 of 22 that have no magnetic order. Its competing phases and elements may have used any of our builds. Put on one zero, their energies agreed within 0.13 meV per atom in nine of ten, but about one magnetic run in fifty ended in another state."}, "notes": ["The moments are spins alone, and a site's is that within a sphere whose radius is about 0.4 of its atom's shortest bond.", "Moments that are too large can reverse the polarisation's sign, as they do in iron.", "r²SCAN puts the magnetic metals Cr, Fe and Co too low in energy beside many of their compounds, so one that has been made can seem unstable, most of all where that element is among its competing phases.", "In our tests r²SCAN made most magnetic metals' net moments too large, a few by over half. A weak moment can be several times too large, and even a large one may not be real."], "caution": "Some of these results are doubtful; see the notes after them.", "values": {"magnetic_order": "ferromagnetic", "kind_of_order_is_decided_in_this_method": true, "net_moment_μB_per_formula_unit": 8.83, "magnetisation_T": 0.93, "site_moments_μB": {"Co": 2.23, "Ni": 0.92, "Rh": 0.85}, "spin_polarisation_at_fermi_level_percent": -41, "list_of_orders": [{"order": "parallel spins", "energy_meV_per_magnetic_atom": 0}, {"order": "spins opposed in none of the Ni–Rh pairs at 2.56 Å, all at 2.60 Å and none of the Co–Co pairs at 3.69 Å (0.7 μB on Ni and 0.2 μB on Rh)", "energy_meV_per_magnetic_atom": 70}, {"order": "spins opposed in all of the Co–Co pairs at 3.69 Å (0.1 μB on Ni and 0.1 μB on Rh)", "energy_meV_per_magnetic_atom": 110}]}, "structure": {"cell": {"a": 7.723, "c": 3.692}, "sites": [["Co", "2a", 0, 0, 0], ["Ni", "8h", 0.3368, 0.3368, 0], ["Rh", "8i", 0.3246, 0, 0]], "relaxed_in": "r²SCAN", "starting_structure": "a calculated one from the Alexandria database"}, "ground_state": {"method": "r²SCAN", "program": "dft", "energy_above_hull_meV_per_atom": 22}, "notes_on_the_results": {"notes": ["By their coarse meshes of k-points, the list's energies can be several meV off.", "The polarisation is averaged over about 0.1 eV, and is negative since it favours the minority spin.", "This is the lowest state found from 11 collinear starts. The list's distances and energies, per Co or Ni atom, are from rougher runs with fewer k-points, on the structure relaxed from parallel spins. With the two compared states relaxed and with the full k-points, the best other state lies 69 meV per Co or Ni atom higher. The list leaves out further states, from +111 up.", "The ground state leaves out spin–orbit coupling, which is strong on Rh, and can change or remove the moments, and with them the order and any gap."]}}